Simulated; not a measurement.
{"formula": "Bi2BrF5", "space_group": "Immm", "property": "band gap", "method": {"name": "HSE06, without phonons or spin–orbit coupling, but for the values that name the coupling", "program": "dft", "known_error": "In our tests on 56 compounds of Tl, Pb or Bi, HSE06 without spin–orbit coupling missed the measured gap by 0.5 eV on average, and was usually too wide."}, "notes": ["The change that spin–orbit coupling makes to the gap is from HSE06 made self-consistent with it.", "In our tests on 16 gaps under 4 eV, HSE06 with the coupling was 0.2 eV narrower than measured on average, and it can be 1 eV narrower in an ionic crystal.", "Coordinates of k are in the reciprocal axes of the conventional cell."], "structure": {"cell": {"a": 3.9, "b": 7.196, "c": 9.411}, "sites": [["Bi", "4i", 0, 0, 0.2664], ["Br", "2b", 0, 0.5, 0.5], ["F", "2c", 0.5, 0.5, 0], ["F", "8l", 0, 0.3213, 0.1796]], "relaxed_in": "r²SCAN", "starting_structure": "a calculated one from the Alexandria database"}, "values": {"band_gap_eV": 4.58, "gap_type": "indirect", "valence_top_at": "zone-boundary point k = (0, 0, 1)", "conduction_bottom_at": "zone-boundary point k = (0.5, 0, 0.5)", "least_direct_gap_eV": 4.62, "least_direct_gap_at": "zone-boundary point k = (0.5, 0, 0.5)", "band_gap_with_spin_orbit_eV": 3.62, "gap_type_with_spin_orbit": "direct, or nearly so", "least_direct_gap_with_spin_orbit_eV": 3.62}, "ground_state": {"method": "r²SCAN", "program": "dft", "energy_above_hull_meV_per_atom": 34, "band_gap_eV": 3.92, "band_gap_with_spin_orbit_eV": 3.0, "magnetic_order": "none"}, "run_times": {"this_property": ["HSE06 single point with band energies, 2 runs (8 atoms, 45 k-points): 11 s (bands at 8 k-points) and 16 s (bands at 2 k-points) on 16 vCPUs (Intel Xeon).", "HSE06+SOC single point with band energies (8 atoms, 45 k-points, bands at 2 k-points): 79 s on 16 vCPUs (Intel Xeon).", "Together these used 28 vCPU-minutes."]}}